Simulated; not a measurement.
{"material": "amorphous SiO₂/largely crystalline HfO₂ with an oxide layer of 75% Sm and 25% Al", "family": "dipole layers between amorphous silica and largely crystalline hafnia", "design": {"dopant": "Sm", "codopant": "Al", "share": 25}, "added_cations_1e14_per_cm2": {"Al": 1.81, "Sm": 5.44}, "method": "Learned potentials made this structure. NEP89 quenched the two films, and PET-MAD relaxed them, and then, with every mass set to 25 u, melted the middle of the stack at 5000 K, held it at 3200 K for 4.5 ps, cooled it to 1400 K in 9 ps and then to 100 K, and relaxed it. r²SCAN in our DFT code at 500 eV (PAW, Γ point, dipole correction) then relaxed it for up to 12 steps, towards 0.12 eV/Å. Atoms tagged 0 stayed where the potentials put them, and those tagged 2 moved as one body. The undoped stacks' and crystalline oxides' values were calculated beforehand in our DFT code, with the same PAW files. A threshold shift is the vacuum step of a blank, which is the same stack with a layer of HfO₂, less this stack's. The learned potential is poor for open 4f shells, so it melted Y in place of Sm, and only the DFT relaxation tells the two apart. There Sm is trivalent, with its 4f electrons held in the core, so their levels are left out of the gap.", "check_against_measurements": "This method missed its check: for six elements, differences between mean shifts were 0.32 V off, where 0.25 was allowed and predicting no change gives 0.44. That supports a large change's direction, and not its size. The other quantities are unchecked. Measured with Al alone, in other stacks: +40 mV for each 10¹⁴/cm² (Suarez-Segovia et al., IEEE Electron Device Letters), and +0.12 V for 0.56 nm of its oxide (Zheng et al., IEEE Transactions on Electron Devices, 2022). No measured shift was compared for Sm.", "limits": "There is no silicon channel, gate metal or fixed charge, and the layer was put at the interface by hand. The potentials have no explicit long-range electrostatics. PET-MAD's energies favour large dipoles more than r²SCAN's do, so it probably exaggerates differences between layers. The slab's free faces can set its gap. The melt's height is fixed by an assumed volume for each oxide, which the added thickness mostly repeats.", "note": "This is one small glass. Its step scatters from glass to glass by 0.6 to 1.2 V, depending on the layer, so only the mean of many is a prediction. A state's shares are as our DFT code divides it among the atoms, and another division would give other shares.", "caution": "Some of these results are doubtful; see the notes after them.", "zero_of_the_shifts": "The blank only adds HfO₂ to HfO₂, which should shift nothing, yet its vacuum step lies 0.26 ± 0.05 V from that of the stack with no layer, for an unknown cause. So the zero of these shifts is unsure by about that much, and those from the blank were mostly more negative than the measured ones.", "threshold_shift_of_all_cells_V": {"mean": -0.41, "standard_error": 0.08, "cells": 128, "mean_from_the_stack_with_no_layer": -0.145}, "r2SCAN": {"vacuum_step_hafnia_less_silica_eV": -0.056, "slab_gap_eV": 4.092, "highest_filled_state_shares": {"O": 0.95, "Si": 0.0, "Hf": 0.04, "Sm": 0.0, "Al": 0.0}, "lowest_empty_state_shares": {"O": 0.7, "Si": 0.17, "Hf": 0.01, "Sm": 0.13, "Al": 0.0}, "threshold_shift_V": -1.839, "largest_force_left_eV_per_angstrom": 0.084, "dopants": {"Al": {"effective_coordination_number": 3.94, "oxygen_bond_angstrom": 1.759, "share_of_its_oxygens_on_Si": 0.75, "share_of_its_oxygens_on_Hf": 0.25}, "Sm": {"effective_coordination_number": 5.4, "oxygen_bond_angstrom": 2.309, "share_of_its_oxygens_on_Si": 0.61, "share_of_its_oxygens_on_Hf": 0.54}}, "Si_O_Si_bridges": 38, "oxygens_on_one_Si": 20, "O_O_bonds": 0}, "structure_from_the_learned_potentials": {"cell_angstrom": [10.5, 10.5, 29.0], "elements": "O O O O Si Si O Si Si Si Si O O Si O O O O Si O O O Si O O O Si Si O Si Si Si Si O O O O Si O O O Si O Si O O O O Si O O O O O O Si Si O Si O O O O O Si O O O O Si O O Hf O O O O O O O O O O O O O O Hf O Hf O Hf O O Hf O O O O O Hf Hf O Hf O O O O O Hf O Hf Hf Hf O Hf O Hf O Hf O O O O O O Hf Hf Hf O Hf O O O Hf Hf Hf O O O O Hf Hf O Sm O O Al O Sm Sm Sm Sm O Al O O O O O O Sm O O", "tags": "11100110101111110100100100100100010101110111101110000011010011101010010111211112112221122211221212112121222222211222121212121112221211212112111211111111111111111111", "positions_angstrom": [[1.724, 3.722, 10.978], [1.24, 6.782, 13.234], [10.376, 5.102, 15.35], [1.158, 9.436, 7.234], [10.282, 9.322, 8.041], [6.474, 5.725, 14.664], [8.696, 0.38, 11.054], [3.871, 9.848, 6.549], [9.312, 6.211, 14.831], [7.702, 5.45, 6.5], [3.801, 0.231, 9.396], [4.738, 6.995, 11.208], [0.878, 6.286, 10.658], [9.51, 1.281, 16.557], [2.489, 9.551, 16.332], [8.302, 2.602, 12.645], [6.388, 6.367, 6.301], [9.983, 8.387, 11.857], [8.786, 3.986, 8.893], [4.925, 8.612, 6.379], [10.209, 4.451, 9.405], [4.45, 1.598, 8.87], [5.206, 7.167, 7.062], [0.555, 0.204, 11.914], [5.641, 7.363, 8.627], [8.546, 9.056, 5.461], [5.002, 7.554, 12.729], [4.771, 2.083, 7.357], [7.656, 3.997, 5.766], [1.226, 4.849, 9.95], [1.164, 9.407, 5.623], [3.706, 4.853, 7.957], [9.131, 0.048, 5.864], [4.755, 5.018, 9.22], [3.899, 6.18, 7.021], [8.029, 3.068, 10.205], [9.299, 10.493, 7.493], [7.888, 1.767, 11.335], [7.567, 9.706, 16.046], [3.788, 7.347, 13.807], [9.624, 7.906, 7.58], [9.53, 9.944, 12.166], [1.966, 8.541, 11.282], [6.237, 9.78, 16.925], [4.788, 10.117, 10.481], [0.422, 7.996, 5.215], [2.377, 0.496, 10.204], [6.932, 5.837, 10.508], [5.543, 6.313, 9.905], [3.931, 3.467, 7.125], [6.352, 2.299, 7.225], [4.395, 0.877, 6.314], [0.125, 0.099, 5.157], [2.744, 9.601, 5.364], [10.127, 0.004, 15.852], [1.293, 9.864, 10.684], [9.46, 7.758, 5.944], [8.28, 2.131, 15.864], [7.792, 2.586, 6.571], [8.871, 6.288, 5.724], [6.387, 1.177, 11.894], [8.784, 10.059, 13.552], [6.298, 6.743, 13.377], [8.246, 1.367, 5.581], [5.118, 0.074, 12.005], [8.867, 2.793, 7.782], [1.516, 2.144, 14.237], [2.251, 5.004, 8.656], [7.91, 5.144, 8.106], [0.856, 7.408, 11.834], [3.472, 9.816, 8.137], [0.184, 9.544, 9.568], [1.81, 2.398, 18.575], [7.79, 5.957, 15.609], [1.478, 9.553, 23.84], [5.806, 8.342, 17.63], [8.869, 9.554, 20.178], [8.555, 4.362, 18.168], [5.91, 4.316, 17.689], [6.72, 6.055, 23.843], [3.375, 7.796, 18.268], [6.075, 0.549, 17.953], [1.792, 7.803, 22.023], [9.536, 9.558, 23.79], [9.532, 6.062, 23.798], [8.36, 2.516, 20.165], [3.345, 0.852, 18.124], [5.573, 0.805, 23.412], [4.323, 4.312, 21.83], [8.165, 6.059, 22.321], [5.743, 9.584, 20.109], [7.344, 5.944, 18.232], [4.323, 0.806, 21.825], [7.048, 4.307, 22.027], [4.288, 4.182, 16.285], [7.047, 0.807, 22.027], [5.774, 6.155, 19.581], [4.279, 6.065, 23.788], [8.362, 6.01, 20.15], [3.494, 4.778, 18.064], [5.577, 4.307, 23.415], [4.718, 0.739, 19.682], [7.047, 7.807, 22.03], [4.609, 4.387, 19.68], [1.796, 0.805, 22.023], [9.575, 0.807, 21.837], [9.534, 2.557, 23.792], [6.722, 9.557, 23.843], [1.793, 4.309, 22.017], [2.911, 9.555, 22.307], [4.28, 9.558, 23.78], [2.125, 9.537, 18.285], [4.753, 7.954, 19.757], [0.33, 0.805, 23.418], [9.574, 4.309, 21.838], [5.572, 7.806, 23.416], [5.207, 5.926, 15.64], [0.331, 4.306, 23.419], [8.811, 0.979, 17.995], [0.328, 7.804, 23.421], [9.648, 7.735, 15.124], [1.477, 6.052, 23.841], [3.168, 9.577, 20.127], [1.477, 2.559, 23.834], [6.55, 4.264, 13.944], [0.778, 8.071, 18.527], [1.142, 3.591, 15.536], [2.913, 6.057, 22.31], [8.163, 9.557, 22.319], [4.28, 2.558, 23.779], [9.876, 4.351, 19.699], [6.721, 2.556, 23.839], [3.116, 2.708, 20.095], [0.417, 6.075, 19.919], [8.165, 2.556, 22.318], [9.602, 7.712, 19.643], [2.912, 2.558, 22.305], [5.612, 2.576, 19.72], [5.091, 2.48, 15.57], [9.575, 7.804, 21.837], [0.873, 0.504, 18.833], [1.934, 6.185, 18.486], [9.644, 0.911, 19.804], [4.322, 7.805, 21.827], [7.182, 2.527, 18.157], [3.956, 0.902, 12.776], [2.7, 2.851, 16.656], [9.034, 9.332, 15.192], [2.824, 4.563, 14.657], [4.075, 7.971, 16.146], [3.38, 0.917, 15.676], [2.078, 2.023, 12.226], [6.859, 2.041, 14.339], [0.984, 4.352, 18.206], [2.392, 6.288, 14.438], [5.441, 9.147, 12.718], [0.244, 2.296, 16.843], [8.522, 7.463, 18.028], [0.375, 2.617, 20.0], [2.342, 6.568, 16.2], [3.167, 6.031, 20.189], [7.78, 4.783, 12.112], [5.071, 10.004, 15.753], [9.021, 5.89, 13.282]]}, "structure_after_r2SCAN": {"cell_angstrom": [10.5, 10.5, 29.0], "elements": "O O O O Si Si O Si Si Si Si O O Si O O O O Si O O O Si O O O Si Si O Si Si Si Si O O O O Si O O O Si O Si O O O O Si O O O O O O Si Si O Si O O O O O Si O O O O Si O O Hf O O O O O O O O O O O O O O Hf O Hf O Hf O O Hf O O O O O Hf Hf O Hf O O O O O Hf O Hf Hf Hf O Hf O Hf O Hf O O O O O O Hf Hf Hf O Hf O O O Hf Hf Hf O O O O Hf Hf O Sm O O Al O Sm Sm Sm Sm O Al O O O O O O Sm O O", "tags": "11100110101111110100100100100100010101110111101110000011010011101010010111211112112221122211221212112121222222211222121212121112221211212112111211111111111111111111", "positions_angstrom": [[1.684, 3.854, 11.0], [1.634, 6.976, 13.134], [10.895, 5.536, 15.246], [1.158, 9.436, 7.234], [10.282, 9.322, 8.041], [7.025, 6.111, 14.518], [8.716, 0.374, 10.982], [3.871, 9.848, 6.549], [9.844, 6.608, 14.657], [7.702, 5.45, 6.5], [3.795, 0.245, 9.389], [4.954, 7.112, 11.172], [0.895, 6.397, 10.618], [10.254, 1.668, 16.401], [3.115, 10.054, 16.222], [8.555, 2.577, 12.536], [6.388, 6.367, 6.301], [10.107, 8.502, 11.856], [8.786, 3.986, 8.893], [4.925, 8.612, 6.379], [10.181, 4.531, 9.426], [4.45, 1.598, 8.87], [5.206, 7.167, 7.062], [0.611, 0.323, 11.852], [5.641, 7.363, 8.627], [8.546, 9.056, 5.461], [5.378, 7.766, 12.605], [4.771, 2.083, 7.357], [7.656, 3.997, 5.766], [1.215, 4.944, 9.939], [1.164, 9.407, 5.623], [3.706, 4.853, 7.957], [9.131, 0.048, 5.864], [4.759, 5.035, 9.221], [3.899, 6.18, 7.021], [8.072, 3.07, 10.134], [9.299, 10.493, 7.493], [7.976, 1.812, 11.247], [8.237, 10.305, 15.976], [4.182, 7.662, 13.692], [9.624, 7.906, 7.58], [9.62, 10.049, 12.101], [2.046, 8.656, 11.159], [6.873, 10.245, 16.821], [4.762, 10.17, 10.503], [0.422, 7.996, 5.215], [2.37, 0.598, 10.112], [7.007, 5.748, 10.462], [5.632, 6.295, 9.888], [3.931, 3.467, 7.125], [6.352, 2.299, 7.225], [4.395, 0.877, 6.314], [0.125, 0.099, 5.157], [2.744, 9.601, 5.364], [10.791, 0.404, 15.589], [1.319, 9.966, 10.619], [9.46, 7.758, 5.944], [9.089, 2.573, 15.681], [7.792, 2.586, 6.571], [8.871, 6.288, 5.724], [6.453, 1.358, 11.703], [9.0, 10.313, 13.532], [6.746, 7.057, 13.192], [8.246, 1.367, 5.581], [5.257, 0.236, 11.944], [8.867, 2.793, 7.782], [2.045, 2.695, 14.314], [2.251, 5.004, 8.656], [7.91, 5.144, 8.106], [0.987, 7.517, 11.8], [3.472, 9.816, 8.137], [0.177, 9.605, 9.551], [2.532, 2.838, 18.481], [8.336, 6.472, 15.441], [2.183, 10.102, 23.683], [6.488, 8.788, 17.448], [9.545, 10.086, 20.034], [9.251, 4.95, 17.962], [6.596, 4.899, 17.543], [7.426, 6.604, 23.686], [4.045, 8.303, 18.115], [6.724, 1.009, 17.819], [2.498, 8.352, 21.867], [10.241, 10.107, 23.634], [10.237, 6.611, 23.641], [9.061, 3.069, 19.976], [4.027, 1.323, 18.031], [6.278, 1.354, 23.255], [5.028, 4.861, 21.673], [8.87, 6.607, 22.164], [6.443, 10.075, 19.947], [8.013, 6.511, 18.082], [5.028, 1.354, 21.668], [7.754, 4.856, 21.87], [5.003, 4.593, 16.173], [7.752, 1.355, 21.87], [6.465, 6.686, 19.456], [4.984, 6.614, 23.632], [9.046, 6.556, 19.979], [4.186, 5.352, 17.897], [6.282, 4.856, 23.258], [5.428, 1.241, 19.553], [7.752, 8.356, 21.873], [5.285, 4.939, 19.527], [2.501, 1.354, 21.866], [10.28, 1.355, 21.68], [10.24, 3.105, 23.635], [7.427, 10.106, 23.686], [2.498, 4.858, 21.861], [3.616, 10.103, 22.15], [4.985, 10.106, 23.623], [2.824, 10.035, 18.19], [5.423, 8.453, 19.628], [1.035, 1.354, 23.261], [10.279, 4.858, 21.681], [6.278, 8.355, 23.259], [5.773, 6.378, 15.492], [1.036, 4.854, 23.262], [9.534, 1.369, 17.828], [1.033, 8.352, 23.265], [10.237, 8.132, 14.906], [2.182, 6.6, 23.684], [3.886, 10.08, 19.998], [2.183, 3.107, 23.678], [7.106, 4.607, 13.946], [1.45, 8.614, 18.417], [1.749, 4.189, 15.71], [3.618, 6.605, 22.153], [8.868, 10.106, 22.162], [4.985, 3.106, 23.622], [10.525, 4.868, 19.522], [7.426, 3.105, 23.682], [3.803, 3.276, 19.96], [1.09, 6.557, 19.687], [8.87, 3.105, 22.161], [10.274, 8.252, 19.483], [3.617, 3.107, 22.148], [6.274, 3.105, 19.531], [5.811, 2.848, 15.583], [10.28, 8.352, 21.68], [1.592, 0.971, 18.832], [2.595, 6.705, 18.281], [10.328, 1.435, 19.656], [5.027, 8.354, 21.67], [7.878, 3.052, 17.929], [4.126, 1.015, 12.805], [3.43, 3.335, 16.625], [9.634, 9.701, 15.13], [3.398, 5.038, 14.712], [4.681, 8.44, 15.935], [3.916, 1.44, 15.45], [2.136, 2.162, 12.286], [7.48, 1.8, 14.468], [1.644, 4.836, 17.87], [2.814, 6.688, 14.381], [5.806, 9.36, 12.595], [1.018, 2.602, 16.788], [9.202, 8.032, 17.851], [1.059, 3.171, 19.817], [2.763, 7.102, 16.114], [3.857, 6.576, 20.032], [8.239, 4.885, 12.044], [5.81, 10.515, 15.545], [9.53, 6.2, 13.127]]}, "notes_on_the_results": {"known_limit": "Where our DFT code holds a lanthanide's 4f shell in the core, it uses pslibrary's PAW files with an added f projector. That projector was set by agreement with VASP, so a repeat in VASP isn't wholly independent. "}, "run_times": ["melt and quench of 2 cells with the learned potential PET-MAD, 64 runs (164 atoms): 2,030 to 4,439 s each on 4 vCPUs (AMD EPYC, Intel Xeon).", "r²SCAN relaxation in our DFT code, 128 runs (164 atoms): 111 to 1,265 s each on 16 vCPUs (AMD EPYC, Intel Xeon).", "HSE06 single point in our DFT code, 4 runs (164 atoms): 467 to 897 s each on 16 vCPUs (AMD EPYC, Intel Xeon)."]}